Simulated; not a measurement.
{"formula": "PbMnO(BO3)", "space_group": "Pnma", "property": "orbital make-up of the electronic states", "method": {"name": "r²SCAN+U (U = 1.7 eV on Mn), with Löwdin's projections of the states", "program": "our DFT code", "known_error": "In our tests on eleven compounds of Cr to Ni, VASP's U, which acts on other orbitals than our DFT code's, gave the d states 1 to 9 points more of the valence edge, in one made the lowest empty state another band's, and moved the d states' centre up by up to 0.4 eV and the anion's p down by up to 0.6 in the five where those were compared, while another choice of orbitals often changes a share by 10 to 60% of itself."}, "notes": ["Our DFT code projects the states on free atoms' orbitals, made orthogonal by Löwdin's method, and our own script averages over energy, so counts and shares are approximate.", "A shell's centre is the mean energy of the middle 80% of its filled states, over all its element's atoms, and its marks are the means around their 10% and 90% points. Its count includes its share of the bonds, so a formally empty shell has one too.", "What a shell has below the lowest energy that is counted, as in the 2s bands of N, O and F, is left out, so its count can be short.", "Energies are from the valence-band top, and states are counted down to −12 eV, or −17 for Pb 6s. A shell may have gaps between its marks, so its centre is a mean and needn't be a level. Weight in a distant band can pull a mark far out, and the centre too.", "The U lowers the filled states of the shell that it acts on and raises the empty ones, so these figures depend on its size.", "The shares of the highest filled and the lowest empty state are means over any states that are degenerate with them. Those within 0.3 eV can differ, since a flatter band nearby can outweigh that state.", "The rest of the states lies in shells that aren't named, such as most elements' outer s, or in no orbital, as between the atoms. Most metals' empty p shells aren't projected on, so their neighbours' counts and shares take in part of that weight.", "These states are calculated without spin–orbit coupling, which would split Pb 6p.", "The remaining notes are on the crystal's structure and ground state.", "In our tests on oxides, the gap in r²SCAN with a U missed measured ones by 0.5 eV on average, and was about as often too wide as too narrow.", "r²SCAN+U can choose the wrong magnetic order, or give one to a crystal that really has none."], "caution": "The crystal's structure or ground state is in some doubt; see the notes after the results.", "values": {"filled_shells": {"Pb 6s": {"electrons_per_atom": 1.8, "centre_eV": -6.78, "lower_mark_eV": -9.0, "upper_mark_eV": -2.0}, "Pb 6p": {"electrons_per_atom": 0.9, "centre_eV": -4.27, "lower_mark_eV": -7.1, "upper_mark_eV": -2.0}, "Mn 3d": {"electrons_per_atom": 4.9, "centre_eV": -4.21, "lower_mark_eV": -6.7, "upper_mark_eV": -1.6}, "B 2p": {"electrons_per_atom": 1.0, "centre_eV": -5.79, "lower_mark_eV": -7.4, "upper_mark_eV": -3.7}, "O 2p": {"electrons_per_atom": 5.0, "centre_eV": -4.31, "lower_mark_eV": -7.4, "upper_mark_eV": -2.0}}, "shares_within_0.3_eV_of_the_valence_band_top_percent": {"O 2p": 63, "Mn 3d": 33, "B 2p": 1, "the rest": 2}, "shares_within_0.3_eV_of_the_conduction_band_bottom_percent": {"Mn 3d": 53, "O 2p": 29, "Pb 6p": 8, "B 2p": 1, "the rest": 9}, "shares_of_the_highest_filled_state_percent": {"O 2p": 66, "Mn 3d": 32, "the rest": 2}, "shares_of_the_lowest_empty_state_percent": {"Mn 3d": 52, "O 2p": 25, "Pb 6p": 11, "Pb 6s": 1, "B 2p": 1, "the rest": 11}, "other_spins_edge_below_the_valence_band_top_eV": 1.43, "other_spins_edge_above_the_conduction_band_bottom_eV": 1.17, "top_and_bottom_have_opposite_spins": false}, "structure": {"cell": {"a": 6.81, "b": 5.972, "c": 8.599}, "sites": [["Pb", "4c", 0.0449, 0.25, 0.3523], ["Mn", "4a", 0, 0, 0], ["B", "4c", 0.2937, 0.25, 0.7628], ["O", "4c", 0.2136, 0.25, 0.9072], ["O", "4c", 0.3936, 0.25, 0.3957], ["O", "8d", 0.1631, 0.5484, 0.1889]], "relaxed_in": "r²SCAN+U (U = 1.7 eV on Mn)", "starting_structure": "a measured one from the Crystallography Open Database"}, "ground_state": {"method": "r²SCAN+U", "program": "our DFT code", "energy_above_hull_meV_per_atom": 0, "magnetic_order": "ferromagnetic"}, "notes_on_the_results": {"notes": ["The remaining notes are on the crystal's structure and ground state.", "The gap depends on the magnetic order: on the k-points of the final runs in r²SCAN+U, an order with opposed spins at +3.9 meV per Mn has a gap about 0.4 eV wider than the given order's.", "The electrons with a U may settle in several states, and this is the lowest that a search found in this cell."]}, "run_times": {"this_property": ["Our DFT code, r²SCAN+U single point with density of states (28 atoms, 100 k-points, 560-point k-mesh for the density of states, spin-polarised): 1.9 min on 16 vCPUs (AMD EPYC)."]}}